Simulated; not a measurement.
{"formula": "RbGaHfSe3", "space_group": "P2_1/m", "property": "spin–orbit splittings at the band edges", "method": {"name": "r²SCAN with spin–orbit coupling", "program": "dft", "known_error": "In our tests on 11 semiconductors with no atom heavier than tellurium, r²SCAN's split-off energies were typically 5% under the measured ones (in Carrier and Wei, arXiv:cond-mat/0403409), while its gaps are usually too narrow, and its spin splittings have had only one test against measurement (Sakano et al., arXiv:1205.3005)."}, "notes": ["The bands, and so the gap, were made self-consistent with spin–orbit coupling, with no atom moved.", "The crystal has an inversion, which with time reversal keeps every level twofold, so no band's spins are split.", "Coordinates of k are in the reciprocal axes of the conventional cell."], "caution": "The crystal's structure or ground state is in some doubt; see the notes after the results.", "structure": {"cell": {"a": 8.214, "b": 3.83, "c": 10.858, "beta": 101.03}, "sites": [["Rb", "2e", 0.2298, 0.25, 0.3122], ["Ga", "2e", 0.1082, 0.25, 0.6058], ["Hf", "2e", 0.6473, 0.25, 0.1415], ["Se", "2e", 0.1259, 0.25, 0.8551], ["Se", "2e", 0.5895, 0.25, 0.8856], ["Se", "2e", 0.6675, 0.25, 0.3836]], "relaxed_in": "r²SCAN+rVV10", "starting_structure": "a calculated one from the Open Quantum Materials Database"}, "values": {"r²SCAN_gap_without_the_coupling_eV": 0.23, "r²SCAN_gap_with_the_coupling_eV": 0.24, "valence_top_at": "zone-boundary point k = (0.5, 0, −0.5)", "conduction_bottom_at": "near k = (0, 0, 0.17)", "valence_spin_splitting_meV": 0, "valence_spin_splitting_coefficient_α_eV_Å": 0, "conduction_spin_splitting_meV": 0, "conduction_spin_splitting_coefficient_α_eV_Å": 0}, "ground_state": {"method": "r²SCAN+rVV10", "program": "dft", "energy_above_hull_meV_per_atom": 61, "magnetic_order": "none"}, "notes_on_the_results": {"notes": ["Without the coupling, neither edge is a threefold level that lies clear of the other bands, so no split-off energy is given.", "The remaining notes are on the crystal's structure and ground state.", "Started from a learned potential's guess instead, DFT relaxes the crystal into another form, with space group P2_1/m and 27.65 Å³ per atom, which is 17 meV per atom lower, and which the energy above the hull doesn't count.", "In r²SCAN+rVV10, a gap as narrow as this crystal's is often half the real one, or less."]}, "run_times": {"this_property": ["r²SCAN single point, 2 runs (12 atoms): 6 s (30 k-points) and 14 s (120 k-points) on 4 vCPUs (AMD EPYC).", "r²SCAN single point with band energies, 2 runs (12 atoms, 72 k-points): 9 s (bands at 33 k-points) and 10 s (bands at 139 k-points) on 16 vCPUs (AMD EPYC).", "r²SCAN+SOC single point with band energies (12 atoms, 48 k-points, with a search for the band edges over many further k-points): 13 s on 16 vCPUs (AMD EPYC).", "Together these used 9.9 vCPU-minutes."]}}